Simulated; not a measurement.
{"material": "amorphous Ga₀.₉La₀.₁O₁.₀₉N₀.₂₇ on 4H-SiC", "family": "amorphous insulators on GaN and silicon carbide", "design": {"channel": "4H-SiC", "host": "Ga", "guest": "La", "share": 0.1, "nitrogen": 0.2}, "what": "one cell of amorphous Ga₀.₉La₀.₁O₁.₀₉N₀.₂₇", "formula": "Ga47La5N14O57", "method": "Quenched from the melt with the learned potential PET-MAD, which also gave the vibrations, and relaxed with its cell in r²SCAN (our DFT code). The gap with vibrations is from one snapshot, so its difference from the gap at rest is noisy. A gap is at Γ. It passes over one filled level for every 20 anions, and up to as many empty ones that are spread over fewer than ten atoms. The optical permittivity is from r²SCAN in VASP.", "check_against_measurements": {"summary": "Barriers for holes were compared with 18 photoemission values from three groups, mostly of simple oxides on GaN. A change of insulator within one group's values was 0.63 eV off, against 1.03 eV for predicting no change, but among the metal oxides alone it was hardly better than predicting no change. Barriers for electrons failed the same check (1.6 eV off, no better than no change), and oxynitrides, the interface's own dipole and the other properties are unchecked.", "properties": {"barrier for holes": {"bar": "missed, with an error in a change of 0.63 eV, where 0.5 was allowed and predicting no change gives 1.03", "least_change_taken_as_resolved": "0.65 eV"}}, "failed": {"barrier for electrons": "an error in a change of 1.63 eV, against a bar of 0.50 and 1.60 for predicting no change"}}, "known_limit": "Against 12 measured cases on GaN and SiC, ten of this method's conduction edges were within about 0.8 eV, as often high as low. MgO's was about 3 eV too low, and that of an oxide of Al and Ti 1.5 eV too high. So a change in the barrier for electrons between insulators was no better than predicting none.", "caveats": ["By our own rule, a cell is partly crystallised if its cations' strongest Bragg peak is over half a perfect crystal's. Glassy ones have 0.15 to 0.4 of it, and some lie between.", "The hybrid's gaps of these glasses can miss those of real films by about 2 eV either way. Silica's is 9.9 eV against a measured 8.9 (Afanas'ev and Stesmans, 2000), and MgO's barriers on GaN are 2.3 eV for holes and 0.1 for electrons, against a measured 1.2 and 2.8 (Supardan and colleagues, 2019)."], "quench_ps": 14.7, "partly_crystallised": false, "density_g_cm3": 5.304, "optical_permittivity_zz": 3.956, "gap_ev": {"r2scan": 2.349, "hse06": 3.288, "dielectric_dependent_pbe0": 4.038, "dielectric_dependent_pbe0_with_vibrations": 3.887}, "cations": {"Ga": {"anions_around": 4.234, "median_bond_angstrom": 1.893}, "La": {"anions_around": 7.0, "median_bond_angstrom": 2.537}}, "largest_force_left_ev_angstrom": 0.047, "structure_from_learned_potential": {"lattice_angstrom": [[11.699, 0.0, 0.0], [0.0, 11.699, 0.0], [0.0, 0.0, 11.699]], "sites_fractional": [["O", 0.1808, 0.7494, 0.8241], ["La", 0.5799, 0.9434, 0.7411], ["O", 0.5888, 0.8224, 0.0214], ["Ga", 0.4413, 0.2489, 0.753], ["Ga", 0.6125, 0.9816, 0.0356], ["Ga", 0.6269, 0.7206, 0.2802], ["Ga", 0.1047, 0.4433, 0.6587], ["O", 0.5519, 0.9859, 0.5543], ["N", 0.6583, 0.1322, 0.4301], ["O", 0.3248, 0.6405, 0.653], ["Ga", 0.4359, 0.8321, 0.9795], ["Ga", 0.9557, 0.2033, 0.9504], ["Ga", 0.2777, 0.1104, 0.3539], ["Ga", 0.0476, 0.1301, 0.4569], ["O", 0.9377, 0.2881, 0.0776], ["O", 0.8984, 0.4436, 0.9174], ["Ga", 0.7909, 0.0694, 0.5092], ["O", 0.7038, 0.281, 0.0073], ["Ga", 0.1296, 0.8929, 0.3269], ["O", 0.4196, 0.2212, 0.1288], ["O", 0.5351, 0.6202, 0.201], ["Ga", 0.495, 0.1305, 0.5009], ["Ga", 0.844, 0.415, 0.0679], ["La", 0.1908, 0.6762, 0.4913], ["Ga", 0.7478, 0.5498, 0.479], ["Ga", 0.3847, 0.3665, 0.0745], ["Ga", 0.558, 0.4603, 0.867], ["Ga", 0.6869, 0.1814, 0.8833], ["O", 0.9026, 0.1818, 0.5426], ["O", 0.6773, 0.3772, 0.7707], ["O", 0.0382, 0.7926, 0.4078], ["O", 0.2625, 0.852, 0.5966], ["Ga", 0.6171, 0.3847, 0.6119], ["O", 0.7706, 0.7448, 0.2201], ["O", 0.973, 0.1201, 0.3145], ["N", 0.1044, 0.6004, 0.0373], ["O", 0.8411, 0.2141, 0.8269], ["Ga", 0.6762, 0.2228, 0.1495], ["O", 0.0445, 0.9203, 0.2019], ["O", 0.3289, 0.1246, 0.6044], ["N", 0.5322, 0.5202, 0.6076], ["O", 0.2508, 0.3988, 0.0132], ["Ga", 0.8926, 0.3435, 0.5257], ["Ga", 0.6473, 0.6608, 0.7121], ["Ga", 0.3423, 0.0912, 0.0902], ["Ga", 0.4465, 0.2997, 0.2832], ["O", 0.9357, 0.6494, 0.8265], ["Ga", 0.1134, 0.0058, 0.0901], ["O", 0.2434, 0.0498, 0.2061], ["O", 0.4002, 0.6985, 0.42], ["O", 0.9454, 0.4989, 0.1819], ["O", 0.2911, 0.2385, 0.8115], ["O", 0.4004, 0.0066, 0.3918], ["O", 0.863, 0.6262, 0.3981], ["Ga", 0.3942, 0.8552, 0.3763], ["O", 0.6201, 0.6023, 0.8563], ["Ga", 0.6961, 0.281, 0.3698], ["Ga", 0.8415, 0.374, 0.784], ["Ga", 0.8393, 0.5988, 0.2381], ["O", 0.5416, 0.1525, 0.8228], ["O", 0.8025, 0.0167, 0.6609], ["O", 0.0491, 0.1812, 0.8232], ["N", 0.7091, 0.0237, 0.9121], ["O", 0.8019, 0.2578, 0.2486], ["O", 0.3783, 0.4298, 0.2213], ["Ga", 0.9236, 0.6151, 0.6723], ["O", 0.6346, 0.6387, 0.4165], ["O", 0.5171, 0.2589, 0.6118], ["O", 0.0661, 0.0615, 0.6057], ["N", 0.7424, 0.5277, 0.1192], ["O", 0.1708, 0.5296, 0.3123], ["O", 0.1359, 0.8795, 0.993], ["Ga", 0.1861, 0.7268, 0.9884], ["O", 0.7682, 0.5883, 0.6335], ["N", 0.4198, 0.4122, 0.7987], ["O", 0.0653, 0.5908, 0.6077], ["Ga", 0.8502, 0.8664, 0.7098], ["Ga", 0.1008, 0.4909, 0.1577], ["O", 0.5524, 0.8547, 0.32], ["O", 0.5609, 0.7603, 0.6265], ["Ga", 0.2683, 0.3922, 0.8609], ["O", 0.4456, 0.9881, 0.0306], ["O", 0.9079, 0.7676, 0.6053], ["N", 0.1681, 0.2335, 0.4257], ["O", 0.1697, 0.0074, 0.4291], ["La", 0.3387, 0.625, 0.2179], ["Ga", 0.0285, 0.5472, 0.9045], ["Ga", 0.3805, 0.492, 0.6581], ["O", 0.9712, 0.3669, 0.3909], ["Ga", 0.2199, 0.0047, 0.6041], ["Ga", 0.2874, 0.2671, 0.5302], ["Ga", 0.1323, 0.3783, 0.363], ["Ga", 0.1016, 0.8881, 0.8369], ["N", 0.7344, 0.3852, 0.4917], ["O", 0.1076, 0.3374, 0.2094], ["N", 0.9546, 0.9449, 0.8066], ["Ga", 0.9522, 0.0919, 0.7145], ["Ga", 0.3105, 0.7751, 0.7299], ["O", 0.2093, 0.9885, 0.7735], ["N", 0.9402, 0.4129, 0.6629], ["Ga", 0.6291, 0.9603, 0.4132], ["N", 0.2512, 0.4111, 0.5925], ["N", 0.3958, 0.2254, 0.4078], ["O", 0.2085, 0.1052, 0.0019], ["La", 0.7538, 0.7023, 0.982], ["O", 0.4217, 0.8381, 0.8227], ["Ga", 0.8606, 0.9707, 0.9381], ["Ga", 0.9623, 0.2667, 0.2472], ["O", 0.2589, 0.8044, 0.3042], ["O", 0.9643, 0.0645, 0.0298], ["La", 0.8528, 0.9696, 0.2183], ["Ga", 0.1952, 0.1246, 0.8467], ["O", 0.7284, 0.7952, 0.7812], ["O", 0.6674, 0.0643, 0.1587], ["Ga", 0.8859, 0.788, 0.4484], ["Ga", 0.5983, 0.4765, 0.1596], ["Ga", 0.5111, 0.6533, 0.521], ["O", 0.335, 0.7334, 0.0433], ["N", 0.5972, 0.3339, 0.2474], ["O", 0.1352, 0.4635, 0.8147], ["O", 0.8456, 0.8604, 0.0441], ["O", 0.5162, 0.4406, 0.0227], ["N", 0.793, 0.9234, 0.4206]]}, "structure_after_r2scan": {"lattice_angstrom": [[11.724, -0.014, 0.045], [-0.014, 11.527, -0.271], [0.045, -0.271, 11.775]], "sites_fractional": [["O", 0.1799, 0.7477, 0.8204], ["La", 0.5776, 0.9421, 0.7403], ["O", 0.5862, 0.8197, 0.0134], ["Ga", 0.4305, 0.2411, 0.7457], ["Ga", 0.6104, 0.9804, 0.0298], ["Ga", 0.6254, 0.7163, 0.2824], ["Ga", 0.1087, 0.4455, 0.6609], ["O", 0.5544, 0.9891, 0.5565], ["N", 0.662, 0.1268, 0.427], ["O", 0.3346, 0.6475, 0.6442], ["Ga", 0.4341, 0.8285, 0.9741], ["Ga", 0.9543, 0.2011, 0.9536], ["Ga", 0.2782, 0.1082, 0.356], ["Ga", 0.0484, 0.1343, 0.4511], ["O", 0.9398, 0.2939, 0.0776], ["O", 0.8953, 0.4441, 0.9158], ["Ga", 0.7932, 0.0698, 0.5114], ["O", 0.7136, 0.2801, 0.0074], ["Ga", 0.1275, 0.8892, 0.326], ["O", 0.414, 0.2188, 0.1322], ["O", 0.5322, 0.6205, 0.1963], ["Ga", 0.504, 0.1326, 0.4943], ["Ga", 0.8395, 0.4142, 0.0629], ["La", 0.19, 0.673, 0.4875], ["Ga", 0.7445, 0.5495, 0.4772], ["Ga", 0.3853, 0.3629, 0.0778], ["Ga", 0.5557, 0.4561, 0.8673], ["Ga", 0.6859, 0.1831, 0.8768], ["O", 0.9031, 0.1847, 0.5176], ["O", 0.6812, 0.3725, 0.7693], ["O", 0.0404, 0.7883, 0.408], ["O", 0.2592, 0.8588, 0.596], ["Ga", 0.6212, 0.383, 0.6125], ["O", 0.7677, 0.7475, 0.2237], ["O", 0.9898, 0.1205, 0.299], ["N", 0.0975, 0.6052, 0.0378], ["O", 0.8458, 0.2101, 0.8237], ["Ga", 0.6806, 0.2199, 0.1453], ["O", 0.0409, 0.9104, 0.2028], ["O", 0.3208, 0.142, 0.6224], ["N", 0.5374, 0.5225, 0.6115], ["O", 0.2617, 0.4287, 0.0229], ["Ga", 0.8952, 0.3477, 0.5183], ["Ga", 0.6429, 0.6556, 0.7099], ["Ga", 0.3375, 0.0855, 0.0933], ["Ga", 0.4498, 0.2979, 0.2843], ["O", 0.9345, 0.6494, 0.8266], ["Ga", 0.1057, 0.0044, 0.0981], ["O", 0.246, 0.04, 0.2108], ["O", 0.3983, 0.6951, 0.4203], ["O", 0.9451, 0.5023, 0.1792], ["O", 0.3004, 0.2386, 0.8461], ["O", 0.3935, 0.0062, 0.4075], ["O", 0.8588, 0.6254, 0.397], ["Ga", 0.3925, 0.853, 0.3842], ["O", 0.6171, 0.6002, 0.8543], ["Ga", 0.6997, 0.2745, 0.3668], ["Ga", 0.8452, 0.3708, 0.7797], ["Ga", 0.8376, 0.6014, 0.2369], ["O", 0.5413, 0.1559, 0.8159], ["O", 0.8097, 0.0212, 0.6602], ["O", 0.0539, 0.1837, 0.8335], ["N", 0.7067, 0.0258, 0.9091], ["O", 0.806, 0.2412, 0.2473], ["O", 0.3862, 0.4299, 0.2264], ["Ga", 0.924, 0.6143, 0.6715], ["O", 0.6284, 0.6295, 0.4127], ["O", 0.5193, 0.2585, 0.6106], ["O", 0.0639, 0.0765, 0.6097], ["N", 0.7398, 0.5268, 0.1207], ["O", 0.1733, 0.5327, 0.3091], ["O", 0.131, 0.88, 0.9924], ["Ga", 0.1836, 0.7266, 0.9848], ["O", 0.7693, 0.5877, 0.6313], ["N", 0.4168, 0.4142, 0.7959], ["O", 0.0689, 0.592, 0.6105], ["Ga", 0.8469, 0.867, 0.7099], ["Ga", 0.0991, 0.4925, 0.1532], ["O", 0.5493, 0.8517, 0.326], ["O", 0.5667, 0.7614, 0.6238], ["Ga", 0.271, 0.4007, 0.8698], ["O", 0.4433, 0.9878, 0.0255], ["O", 0.9103, 0.767, 0.6049], ["N", 0.1717, 0.237, 0.4229], ["O", 0.1641, 0.0092, 0.4313], ["La", 0.3372, 0.6251, 0.2097], ["Ga", 0.0241, 0.5481, 0.9049], ["Ga", 0.3835, 0.4961, 0.6616], ["O", 0.9751, 0.3715, 0.385], ["Ga", 0.2136, 0.0137, 0.6108], ["Ga", 0.2897, 0.2727, 0.5283], ["Ga", 0.1361, 0.3789, 0.3557], ["Ga", 0.0979, 0.8867, 0.8386], ["N", 0.7361, 0.3836, 0.4894], ["O", 0.1113, 0.3377, 0.2025], ["N", 0.9525, 0.9442, 0.8093], ["Ga", 0.9553, 0.0898, 0.7253], ["Ga", 0.3056, 0.7822, 0.7257], ["O", 0.2046, 0.9903, 0.7777], ["N", 0.9435, 0.4122, 0.6604], ["Ga", 0.6344, 0.9523, 0.4193], ["N", 0.2543, 0.4181, 0.5927], ["N", 0.4, 0.2253, 0.4088], ["O", 0.2013, 0.1054, 0.0149], ["La", 0.7516, 0.6973, 0.9805], ["O", 0.4192, 0.839, 0.8195], ["Ga", 0.8551, 0.9702, 0.9397], ["Ga", 0.9653, 0.2672, 0.2408], ["O", 0.2596, 0.802, 0.3065], ["O", 0.9591, 0.0645, 0.0341], ["La", 0.8493, 0.9748, 0.2217], ["Ga", 0.1967, 0.1265, 0.8616], ["O", 0.7273, 0.795, 0.7809], ["O", 0.6639, 0.0616, 0.1557], ["Ga", 0.8888, 0.7861, 0.4498], ["Ga", 0.597, 0.4726, 0.1602], ["Ga", 0.5066, 0.6516, 0.5216], ["O", 0.3323, 0.732, 0.0373], ["N", 0.6016, 0.3304, 0.2471], ["O", 0.1355, 0.4604, 0.8184], ["O", 0.8346, 0.8634, 0.0442], ["O", 0.5195, 0.4288, 0.0209], ["N", 0.7971, 0.9204, 0.4229]]}, "run_times": ["r²SCAN and HSE06 on the channel's crystal in our DFT code (8 atoms): 8 s on 16 vCPUs (Intel Xeon).", "melt, quench and vibrations of the glass with PET-MAD, 6 runs (123 atoms): 1,243 to 2,451 s each on 4 vCPUs (AMD EPYC, Intel Xeon).", "r²SCAN relaxation of the glass in our DFT code, 6 runs (123 atoms): 199 to 1,903 s each on 16 vCPUs (AMD EPYC, Intel Xeon).", "levels of the glass in our DFT code, once with HSE06 and twice with dielectric-dependent PBE0, 6 runs (123 atoms): 546 to 1,422 s each on 16 vCPUs (AMD EPYC, Intel Xeon).", "melt and quench of the insulator on the channel with PET-MAD, 10 runs (297 atoms): 758 to 3,439 s each on 16 vCPUs (AMD EPYC, Intel Xeon).", "r²SCAN relaxation of the stack in our DFT code, 10 runs (393 atoms): 201 to 845 s each on 16 vCPUs (AMD EPYC, Intel Xeon)."]}